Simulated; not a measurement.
{"formula": "Cs3SrPu2O9", "space_group": "Cm", "property": "band gap", "method": {"name": "HSE06, without phonons or spin–orbit coupling", "program": "dft", "known_error": "We have no test on such magnets, and in our tests on four magnetic dioxides of actinides HSE06 missed the measured gap by 0.3 eV on average."}, "notes": ["Whether the gap is direct is judged in the zone of the magnetic cell, which is twice as large as the crystal's primitive cell and folds its bands.", "Spin–orbit coupling, which is left out, splits a partly filled f shell, and may change this gap markedly.", "The remaining notes are on the crystal's structure and ground state.", "A partly filled 5f shell has several states in r²SCAN, and a calculation can end in one that is up to 0.1 eV per atom above the lowest, with another gap and another ranking of the magnetic orders. An order of the 5f electrons can distort a crystal far more here than it really does: in our tests it strained a cubic one by 3.5%.", "r²SCAN puts the filled 5f levels of plutonium too high and the empty ones too low, so the real gap may be much wider than r²SCAN's, as it was by 1.5 to 2 eV in our tests of three dioxides.", "r²SCAN can choose the wrong magnetic order, or give one to a crystal that really has none."], "caution": "The crystal's structure or ground state is in some doubt; see the notes after the results.", "structure": {"cell": {"a": 11.022, "b": 6.275, "c": 7.756, "beta": 90.99}, "sites": [["Cs", "2a", 0, 0, 0], ["Cs", "2a", 0.3317, 0, 0.6828], ["Cs", "2a", 0.6651, 0, 0.3418], ["Sr", "2a", 0.662, 0, 0.8459], ["Pu", "2a", 0.338, 0, 0.183], ["Pu", "2a", 0.9974, 0, 0.4974], ["O", "2a", 0.1391, 0, 0.355], ["O", "2a", 0.4866, 0, 0.0322], ["O", "2a", 0.8577, 0, 0.6379], ["O", "4b", 0.0719, 0.2218, 0.6466], ["O", "4b", 0.2626, 0.2196, 0.0396], ["O", "4b", 0.4131, 0.2454, 0.3404]], "relaxed_in": "r²SCAN", "starting_structure": "a calculated one from the Alexandria database"}, "values": {"band_gap_eV": 2.36, "gap_type": "indirect", "least_direct_gap_eV": 2.4, "band_gap_with_spin_orbit_eV": null}, "ground_state": {"method": "r²SCAN", "program": "dft", "energy_above_hull_meV_per_atom": 49, "band_gap_eV": 0.74, "band_gap_with_spin_orbit_eV": 0.6, "magnetic_order": "antiferromagnetic"}, "notes_on_the_results": {"notes": ["HSE06's result is from a start with a U on the d or f orbitals (but none in the result), which ends 14 meV per atom below the usual start, with no atom moved.", "HSE06 with spin–orbit coupling isn't set up here for magnets. The change that the coupling makes in r²SCAN would leave a gap of 2.21 eV, but what it does to this partly filled shell there needn't hold in HSE06.", "The remaining notes are on the crystal's structure and ground state.", "The crystal's relaxation began in space group P-3m1 with 15 atoms in the primitive cell, and didn't keep that symmetry.", "The ground state's moments on plutonium are the spins alone, without the orbital moments that spin–orbit coupling brings. The real moments on plutonium, and their order, may be quite different, or they may vanish."]}, "run_times": {"this_property": ["HSE06 single point with band energies, 2 runs (30 atoms, 24 k-points, bands at 4 k-points, spin-polarised): 8.5 to 39 min each on 32 vCPUs.", "PBEsol+U single point, 2 runs (30 atoms, 9 k-points, spin-polarised): 22 to 30 s each on 4 vCPUs (AMD EPYC).", "PBEsol+U search for the lowest filling of the orbitals (30 atoms, 9 k-points, spin-polarised, light settings): 6.8 min on 4 vCPUs (AMD EPYC).", "HSE06 single point (30 atoms, 24 k-points, spin-polarised): 6.8 min on 32 vCPUs (AMD EPYC).", "Together these used 29 vCPU-hours."]}}